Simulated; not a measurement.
{"formula": "Mg2NiZn2", "space_group": "C2/c", "property": "orbital make-up of the electronic states", "method": {"name": "r²SCAN, with Löwdin's projections of the states", "program": "our DFT code", "known_error": "In our tests on 61 crystals, our DFT code and VASP agreed within 0.05 eV on a centre and 1 point on a share nine times in ten, but another choice of orbitals often changes a share by 10 to 60% of itself, and typically moves a centre by 0.1 eV, or by 0.3 for an early metal's d and 0.7 for a metal's p."}, "notes": ["Our DFT code projects the states on free atoms' orbitals, made orthogonal by Löwdin's method, and our own script averages over energy, so counts and shares are approximate.", "A shell's centre is the mean energy of the middle 80% of its filled states, over all its element's atoms, and its marks are the means around their 10% and 90% points. Its count includes its share of the bonds, so a formally empty shell has one too.", "In our tests against measurement (in arXiv:1505.05245 and arXiv:2007.11150), r²SCAN put the d states of Zn and Cd 1.6 to 3.2 eV too high.", "Energies are from the Fermi level, and states are counted down to −12 eV, or −17 for Zn 3d. A shell may have gaps between its marks, so its centre is a mean and needn't be a level. Weight in a distant band can pull a mark far out, and the centre too.", "Densities of states are of both spins, and are converged to about 5%, except beside narrow peaks and in dips. Those at the Fermi level are averaged over about 0.1 eV, so beside a steep edge they take in its tail."], "caution": "Some of these results are doubtful; see the notes after them.", "structure": {"cell": {"a": 8.969, "b": 5.266, "c": 6.968, "beta": 106.36}, "sites": [["Mg", "8f", 0.1558, 0.1165, 0.1398], ["Ni", "4e", 0, 0.7051, 0.25], ["Zn", "8f", 0.1206, 0.3737, 0.4848]], "relaxed_in": "r²SCAN", "starting_structure": "a calculated one from the Alexandria database"}, "values": {"filled_shells": {"Ni 3d": {"electrons_per_atom": 9.1, "centre_eV": -1.6, "lower_mark_eV": -2.6, "upper_mark_eV": -0.9}, "Zn 3d": {"electrons_per_atom": 10.0, "centre_eV": -7.63, "lower_mark_eV": -8.0, "upper_mark_eV": -7.3}}, "states_at_the_fermi_level_per_eV_per_atom": 0.35, "mean_states_per_eV_per_atom_in_ranges_from_the_fermi_level": {"−1.5 to 0 eV": 0.81, "−0.3 to 0 eV": 0.35, "0 to 0.3 eV": 0.38, "0 to 1.5 eV": 0.3}, "shares_at_the_fermi_level_percent": {"Ni 3d": 24, "Zn 3d": 1, "the rest": 75}, "states_at_the_fermi_level_per_eV_per_atom_of_its_element": {"Ni 3d": 0.42, "Zn 3d": 0.007}}, "ground_state": {"method": "r²SCAN", "program": "our DFT code", "energy_above_hull_meV_per_atom": 99, "magnetic_order": "none"}, "notes_on_the_results": {"notes": ["Within 1.5 eV of the Fermi level the density of states, per eV and atom and averaged over about 0.1 eV, is highest (2.81) at the lower end of that range. Within 1.5 eV of the Fermi level it is lowest (0.23) at +1.40 eV.", "The rest of the states lies in shells that aren't named, such as most elements' outer s, or in no orbital, as between the atoms. At the Fermi level it is so large that the named shells are a poor description. Most metals' empty p shells aren't projected on, so their neighbours' counts and shares take in part of that weight."]}, "run_times": {"this_property": ["Our DFT code, r²SCAN single point with density of states (10 atoms, 384 k-points, 2,250-point k-mesh for the density of states): 33 s on 16 vCPUs (AMD EPYC)."]}}